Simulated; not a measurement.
{"formula": "FeV(PO4)2F2", "space_group": "P-1", "property": "magnetic ground state among collinear orders", "method": {"name": "r²SCAN+U (U = 2.5 eV on Fe and 1 eV on V)", "program": "dft", "known_error": "On oxides and halides with a U in our tests, it told rightly whether a magnet has a net moment or is an antiferromagnet in 158 of 184, missed measured ordered moments by 0.3 μB on average, and gave an order to 10 of 11 that really have none. Its competing phases and elements may have used any of our builds. Put on one zero, their energies agreed within 0.13 meV per atom in nine of ten, but about one magnetic run in fifty ended in another state."}, "notes": ["The moments are spins alone, and a site's is that within a sphere whose radius is about 0.4 of its atom's shortest bond.", "A label such as O1 counts that element's sites, in the structure's order.", "In our tests on oxides, the gap in r²SCAN with a U missed measured ones by 0.5 eV on average, and was about as often too wide as too narrow."], "caution": "Some of these results are doubtful; see the notes after them.", "values": {"magnetic_order": "antiferromagnetic", "kind_of_order_is_decided_in_this_method": true, "net_moment_μB_per_formula_unit": 0.0, "site_moments_μB": {"Fe": [4.06, -4.06], "O1": [0.07, -0.07], "O3": [0.07, -0.07], "F": [0.05, -0.05]}, "list_of_orders": [{"order": "the ground state's order (spins opposed in all of the Fe–Fe pairs at 4.98 Å, all at 5.14 Å, half at 7.25 Å and none at 7.28 Å)", "energy_meV_per_magnetic_atom": -7.3}, {"order": "spins opposed in none of the Fe–Fe pairs at 4.98 Å, all at 5.14 Å, half at 7.25 Å and half at 7.28 Å", "energy_meV_per_magnetic_atom": -7.0}, {"order": "spins opposed in none of the Fe–Fe pairs at 4.98 Å, all at 5.14 Å, half at 7.25 Å and all at 7.28 Å", "energy_meV_per_magnetic_atom": -4.9}, {"order": "spins opposed in all of the Fe–Fe pairs at 4.98 Å, all at 5.14 Å, half at 7.25 Å and half at 7.28 Å", "energy_meV_per_magnetic_atom": -4.8}, {"order": "parallel spins", "energy_meV_per_magnetic_atom": 0}]}, "structure": {"cell": {"a": 4.977, "b": 5.143, "c": 7.241, "alpha": 69.37, "beta": 70.36, "gamma": 87.84}, "sites": [["Fe", "1a", 0, 0, 0], ["V", "1h", 0.5, 0.5, 0.5], ["P", "2i", 0.1336, 0.3692, 0.2484], ["O", "2i", 0.1387, 0.1248, 0.1794], ["O", "2i", 0.1633, 0.6486, 0.5766], ["O", "2i", 0.1843, 0.6525, 0.0759], ["O", "2i", 0.3612, 0.3373, 0.3566], ["F", "2i", 0.3587, 0.1873, 0.7445]], "relaxed_in": "r²SCAN+U (U = 2.5 eV on Fe and 1 eV on V)", "starting_structure": "a calculated one from the Alexandria database"}, "ground_state": {"method": "r²SCAN+U", "program": "dft", "energy_above_hull_meV_per_atom": 41}, "notes_on_the_results": {"notes": ["By their coarse meshes of k-points, the list's energies can be several meV off.", "Spins are opposed in all of the Fe–Fe pairs at 4.98 Å and in all at 5.14 Å. The spins form alternating (111) layers, 3.6 Å apart.", "This is the lowest state found from nine collinear starts. The list's distances and energies, per Fe, are from rougher runs with fewer k-points, on the structure relaxed from parallel spins. With the full k-points, and relaxed only where that promised a gain, this state lies 6.9 meV per Fe below parallel spins. Relaxing this order promised next to no gain, so its structure is the one to which the parallel start relaxed. The list leaves out further states, from −2.7 up."]}}